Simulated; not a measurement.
{"material": "amorphous Mg₀.₈Nb₀.₂O₁.₁₁N₀.₁₂ on monolayer MoTe₂", "family": "amorphous insulators on monolayer channels", "design": {"channel": "MoTe2", "host": "Mg", "guest": "Nb", "share": 0.2, "nitrogen": 0.1}, "what": "one periodic stack of amorphous Mg₀.₈Nb₀.₂O₁.₁₁N₀.₁₂ and monolayer MoTe₂, with two interfaces", "formula": "Mg60Mo12Nb15H8N9O88Te24", "method": "A stack is periodic, with one perfect trigonal prismatic sheet of 12 formula units between the two faces of a film of the insulator. The film was melted and quenched alone by the learned potential PET-MAD, with every mass set to 25 u, and four hydrogens on each face, which extra anions balance (two H₂O in an oxide). Restraints kept it within 21 Å, the anions apart, and each hydrogen on an anion near its face. That potential, with D3's dispersion, laid the sheet on the film and set the stack's height. Then r²SCAN+rVV10 relaxed its atoms for up to about eight steps at Γ, and r²SCAN at one other k-point lined up the sheet and the film's middle by the potentials at their atoms. The insulator's edges are medians over 6 cells of the glass alone, which PET-MAD quenched and r²SCAN relaxed. They are from PBE0 with 1/ε∞ of exact exchange, in one snapshot of PET-MAD's zero-point and 300 K vibrations. The sheet is cut from the 2H crystal, as r²SCAN+rVV10 relaxes that. Its edges are the free sheet's in HSE06, each moved as spin–orbit coupling moves r²SCAN's. The code is our DFT code, but for the crystal, the spin–orbit shifts and the glass's ε∞, which are VASP's.", "check_against_measurements": {"summary": "This method failed its check, against 20 barriers for holes by photoemission on MoS₂ and WS₂ of one or more layers. A change of insulator was 1.31 eV off (root mean square), where 0.5 was allowed and predicting no change gives 1.28. The values were 1.0 eV off, and the worst, one each of TiO₂ and ZnO, 2.5 eV. Three changes of channel on silica were 0.95 eV off, against 0.57. Six conduction edges by internal photoemission were from 0.4 eV too low to 1.4 eV too high. These figures are from before hydrogen was tethered to the anions in the melt. The channel's gap, which the barrier for electrons subtracts, is unchecked, as are the density, the permittivity and the bonds.", "properties": {}}, "caveats": ["The barriers rest on the dipoles of the film's faces, which the potential and the assumed amount of hydrogen set, and the standard errors leave that out. The potential feels no long-range field, and nothing keeps a film unpolarised. So a stack's barriers are for the film's middle, between faces whose own can differ by 2 eV. An insulator that is grown on a sheet may meet it quite differently, and its screening of the sheet's gap isn't included.", "A stack has a gap if r²SCAN gives it over 0.3 eV at its one k-point. The others are averaged in, and the mean is unsound if they are the majority.", "By our own rule, a cell is partly crystallised if its cations' strongest Bragg peak is over half a perfect crystal's. Glassy ones have 0.15 to 0.4 of it, and some lie between.", "The hybrid's gaps of these glasses can miss those of real films by about 2 eV either way. Silica's is 9.9 eV against a measured 8.9 (Afanas'ev and Stesmans, 2000).", "The quick quench leaves defects in some films, such as molecules of water, or silicon with under four anions."], "this_stack": {"electron_barrier_ev": 1.935, "hole_barrier_ev": 2.103, "r2scan_gap_at_one_k_point_ev": 1.369}, "mean_of_all_stacks": {"electron_barrier_ev": 2.104, "hole_barrier_ev": 1.933, "percent_with_a_gap": 100.0}, "partly_crystallised": false, "strongest_bragg_peak_of_the_cations": 0.178, "closest_pair_across_without_hydrogen": {"atoms": "Te–O", "angstrom": 2.83}, "hydrogens_on_no_anion": 0, "oxygens_with_two_or_more_hydrogens": 0, "quench_ps": 15.3, "structure_from_learned_potential": {"lattice_angstrom": [[12.271, 0.0, 0.0], [-6.135, 10.627, 0.0], [0.0, 0.0, 26.185]], "sites_fractional": [["Mo", 0.1516, 0.6781, 0.0742], ["Te", 0.8203, 0.3452, 0.0055], ["Te", 0.816, 0.3435, 0.1443], ["Mo", 0.3161, 0.008, 0.0725], ["Te", 0.9822, 0.6746, 0.0059], ["Te", 0.9831, 0.6775, 0.1422], ["Mo", 0.1531, 0.1771, 0.0734], ["Te", 0.8156, 0.8449, 0.0045], ["Te", 0.8176, 0.8426, 0.1424], ["Mo", 0.3179, 0.5097, 0.0745], ["Te", 0.9848, 0.1822, 0.0087], ["Te", 0.9887, 0.1783, 0.1427], ["Mo", 0.4837, 0.8434, 0.0742], ["Te", 0.1512, 0.5099, 0.0064], ["Te", 0.1535, 0.5138, 0.1437], ["Mo", 0.4842, 0.3449, 0.0727], ["Te", 0.15, 0.0095, 0.004], ["Te", 0.1469, 0.0059, 0.1396], ["Mo", 0.6507, 0.6767, 0.0739], ["Te", 0.3172, 0.3441, 0.0044], ["Te", 0.318, 0.342, 0.1423], ["Mo", 0.8175, 0.0104, 0.0749], ["Te", 0.4834, 0.6761, 0.0055], ["Te", 0.4845, 0.6766, 0.1429], ["Mo", 0.6546, 0.1782, 0.0732], ["Te", 0.3177, 0.8418, 0.0048], ["Te", 0.3171, 0.8447, 0.1431], ["Mo", 0.8155, 0.5088, 0.0745], ["Te", 0.4855, 0.1765, 0.0045], ["Te", 0.4855, 0.1768, 0.139], ["Mo", 0.9807, 0.8418, 0.0723], ["Te", 0.6514, 0.5109, 0.0046], ["Te", 0.6489, 0.5092, 0.1429], ["Mo", 0.9849, 0.3477, 0.0763], ["Te", 0.6515, 0.0095, 0.0055], ["Te", 0.6502, 0.0106, 0.1427], ["Mg", 0.8584, 0.8639, 0.5133], ["O", 0.8832, 0.6204, 0.6575], ["Mg", 0.4046, 0.1597, 0.5213], ["N", 0.3728, 0.3567, 0.6788], ["O", 0.2047, 0.5735, 0.476], ["N", 0.9688, 0.1618, 0.3593], ["Nb", 0.8938, 0.2605, 0.6778], ["O", 0.0111, 0.7521, 0.4694], ["Nb", 0.9198, 0.1635, 0.5587], ["O", 0.3012, 0.1277, 0.2231], ["O", 0.721, 0.8121, 0.8611], ["O", 0.3587, 0.7771, 0.5752], ["O", 0.7317, 0.5631, 0.7415], ["O", 0.0575, 0.1486, 0.5921], ["Mg", 0.4079, 0.1294, 0.7835], ["Mg", 0.4205, 0.9499, 0.5393], ["O", 0.3172, 0.7, 0.2875], ["Mg", 0.9335, 0.9713, 0.6224], ["O", 0.227, 0.7366, 0.3823], ["O", 0.474, 0.4887, 0.8581], ["O", 0.8241, 0.9746, 0.5632], ["O", 0.202, 0.0497, 0.4179], ["O", 0.5689, 0.7907, 0.6247], ["Mg", 0.9484, 0.4784, 0.5842], ["Mg", 0.3611, 0.5193, 0.698], ["Mg", 0.161, 0.4156, 0.509], ["Mg", 0.1982, 0.0612, 0.286], ["O", 0.9128, 0.8035, 0.3692], ["Mg", 0.8585, 0.3182, 0.486], ["O", 0.8021, 0.412, 0.534], ["O", 0.5451, 0.1252, 0.5265], ["O", 0.6947, 0.9444, 0.7447], ["Mg", 0.158, 0.1564, 0.4662], ["Mg", 0.3525, 0.373, 0.326], ["O", 0.6905, 0.7754, 0.3228], ["Mg", 0.6088, 0.7924, 0.6997], ["Mg", 0.449, 0.2661, 0.2563], ["O", 0.0484, 0.0776, 0.7013], ["Mg", 0.8622, 0.9101, 0.332], ["Mg", 0.1015, 0.5867, 0.4241], ["O", 0.2882, 0.5047, 0.7633], ["Mg", 0.1108, 0.8134, 0.7873], ["Mg", 0.1185, 0.0862, 0.7737], ["Mg", 0.8374, 0.3837, 0.3882], ["O", 0.4906, 0.2454, 0.4537], ["Mg", 0.219, 0.9673, 0.6946], ["Mg", 0.6793, 0.9794, 0.6039], ["O", 0.4487, 0.2059, 0.8527], ["O", 0.8507, 0.1341, 0.2519], ["Mg", 0.9813, 0.198, 0.8313], ["Nb", 0.4587, 0.6343, 0.5852], ["O", 0.2722, 0.9749, 0.5395], ["O", 0.4574, 0.8812, 0.4776], ["O", 0.0354, 0.3937, 0.8193], ["O", 0.1946, 0.2395, 0.295], ["Mg", 0.8142, 0.5168, 0.7954], ["Nb", 0.0211, 0.1766, 0.292], ["O", 0.0233, 0.3625, 0.5659], ["O", 0.2544, 0.8349, 0.6653], ["Mg", 0.611, 0.8766, 0.3392], ["O", 0.5388, 0.5453, 0.584], ["O", 0.5987, 0.3669, 0.6768], ["O", 0.7346, 0.5468, 0.859], ["O", 0.3652, 0.1657, 0.3227], ["O", 0.5795, 0.2228, 0.2663], ["N", 0.9953, 0.0031, 0.2771], ["Mg", 0.7142, 0.1796, 0.2665], ["Mg", 0.5518, 0.0715, 0.7039], ["O", 0.7563, 0.2239, 0.4277], ["Mg", 0.5581, 0.3892, 0.8508], ["Mg", 0.3955, 0.3801, 0.5448], ["O", 0.6211, 0.0334, 0.3119], ["Nb", 0.5574, 0.4634, 0.7223], ["O", 0.7619, 0.1533, 0.5643], ["O", 0.7334, 0.9744, 0.3977], ["O", 0.818, 0.8581, 0.6829], ["N", 0.7341, 0.5621, 0.4526], ["Mg", 0.3322, 0.404, 0.8125], ["Mg", 0.6344, 0.6357, 0.8665], ["O", 0.4784, 0.7788, 0.3877], ["O", 0.4815, 0.465, 0.4803], ["Nb", 0.7273, 0.1927, 0.7881], ["Mg", 0.1107, 0.3512, 0.3863], ["O", 0.9131, 0.2029, 0.7501], ["O", 0.2933, 0.4698, 0.5652], ["Mg", 0.9071, 0.7103, 0.5951], ["O", 0.0895, 0.3432, 0.6777], ["O", 0.0834, 0.5659, 0.6417], ["O", 0.4774, 0.2737, 0.5854], ["Mg", 0.1721, 0.0584, 0.5705], ["O", 0.0341, 0.6363, 0.2959], ["O", 0.5532, 0.0874, 0.7815], ["O", 0.7818, 0.1155, 0.836], ["Mg", 0.4677, 0.0616, 0.3109], ["Mg", 0.5969, 0.8442, 0.4475], ["O", 0.922, 0.4932, 0.7293], ["O", 0.936, 0.1992, 0.4891], ["Mg", 0.3498, 0.7114, 0.5033], ["O", 0.5244, 0.9781, 0.6395], ["Mg", 0.8573, 0.7295, 0.7068], ["Mg", 0.9082, 0.6359, 0.8884], ["N", 0.2625, 0.9206, 0.2919], ["Mg", 0.8945, 0.0711, 0.4324], ["O", 0.1631, 0.6807, 0.7511], ["Mg", 0.9914, 0.4524, 0.3027], ["O", 0.9985, 0.6455, 0.5562], ["Nb", 0.2099, 0.7566, 0.3086], ["Nb", 0.0475, 0.6384, 0.6965], ["Mg", 0.6903, 0.3845, 0.303], ["Nb", 0.8758, 0.0134, 0.7283], ["O", 0.3943, 0.3248, 0.3924], ["Mg", 0.1122, 0.8203, 0.5342], ["Nb", 0.0769, 0.5561, 0.8413], ["O", 0.9263, 0.4919, 0.4512], ["Mg", 0.3144, 0.6754, 0.7718], ["Mg", 0.1668, 0.4697, 0.6175], ["O", 0.2881, 0.4687, 0.3641], ["Mg", 0.6754, 0.2561, 0.5693], ["Nb", 0.3845, 0.8073, 0.6487], ["Mg", 0.5799, 0.1427, 0.4512], ["O", 0.9863, 0.6439, 0.8177], ["Mg", 0.7317, 0.7117, 0.399], ["O", 0.7134, 0.7833, 0.4638], ["O", 0.9966, 0.8234, 0.8829], ["O", 0.2416, 0.1039, 0.6413], ["O", 0.4858, 0.4302, 0.2767], ["Mg", 0.6315, 0.6243, 0.5057], ["O", 0.9865, 0.998, 0.4667], ["O", 0.1767, 0.322, 0.4516], ["Nb", 0.4135, 0.2372, 0.6521], ["O", 0.0641, 0.3595, 0.2679], ["Mg", 0.3926, 0.8723, 0.4092], ["O", 0.7436, 0.3383, 0.8121], ["N", 0.9212, 0.9806, 0.7909], ["Mg", 0.7798, 0.4399, 0.6802], ["O", 0.5753, 0.5518, 0.3784], ["O", 0.8287, 0.3452, 0.6337], ["Nb", 0.5804, 0.4291, 0.4214], ["O", 0.0296, 0.4499, 0.3741], ["O", 0.4344, 0.7813, 0.7165], ["O", 0.0062, 0.5452, 0.9033], ["O", 0.4203, 0.1213, 0.7031], ["O", 0.7982, 0.6817, 0.5394], ["O", 0.0406, 0.7967, 0.7173], ["Mg", 0.1141, 0.3608, 0.7566], ["Mg", 0.7536, 0.1299, 0.3653], ["Mg", 0.7245, 0.9374, 0.8185], ["Mg", 0.0341, 0.8917, 0.4245], ["Mg", 0.156, 0.2189, 0.6574], ["N", 0.9823, 0.0925, 0.8921], ["Mg", 0.35, 0.4383, 0.4293], ["Mg", 0.914, 0.6895, 0.3157], ["N", 0.8496, 0.1098, 0.6503], ["O", 0.2207, 0.0005, 0.7734], ["O", 0.7605, 0.5623, 0.2928], ["O", 0.3339, 0.6106, 0.6441], ["O", 0.0137, 0.8916, 0.5806], ["O", 0.4792, 0.3585, 0.7767], ["Mg", 0.6207, 0.5906, 0.3022], ["Nb", 0.8712, 0.5877, 0.4934], ["O", 0.2467, 0.6606, 0.8428], ["N", 0.4517, 0.052, 0.3919], ["O", 0.6663, 0.3744, 0.3783], ["O", 0.5435, 0.609, 0.7128], ["Nb", 0.3689, 0.1462, 0.3945], ["Mg", 0.3432, 0.6403, 0.3537], ["O", 0.8153, 0.3223, 0.3141], ["O", 0.7269, 0.2163, 0.7133], ["O", 0.4967, 0.6919, 0.5188], ["Mg", 0.9041, 0.9106, 0.8662], ["O", 0.1595, 0.2524, 0.7987], ["O", 0.2704, 0.2035, 0.5251], ["H", 0.1523, 0.4081, 0.2596], ["H", 0.9701, 0.9623, 0.2419], ["H", 0.8097, 0.049, 0.2393], ["H", 0.3169, 0.0581, 0.2209], ["H", 0.0681, 0.1291, 0.909], ["H", 0.4387, 0.1553, 0.8822], ["H", 0.0573, 0.8709, 0.9091], ["H", 0.9264, 0.0968, 0.9197]]}, "structure_after_r2scan": {"lattice_angstrom": [[12.271, 0.0, 0.0], [-6.135, 10.627, 0.0], [0.0, 0.0, 26.185]], "sites_fractional": [["Mo", 0.1521, 0.6903, 0.0676], ["Te", 0.8048, 0.3576, 0.9957], ["Te", 0.8014, 0.3572, 0.1411], ["Mo", 0.2856, 0.0057, 0.0677], ["Te", 0.9663, 0.6882, 0.0057], ["Te", 0.968, 0.6895, 0.1299], ["Mo", 0.1542, 0.1903, 0.0684], ["Te", 0.8005, 0.8574, 0.9965], ["Te", 0.8036, 0.8565, 0.1398], ["Mo", 0.2863, 0.5066, 0.0696], ["Te", 0.9701, 0.195, 0.0097], ["Te", 0.9723, 0.1924, 0.1311], ["Mo", 0.469, 0.8733, 0.0682], ["Te", 0.138, 0.5226, 0.9971], ["Te", 0.1375, 0.5267, 0.1412], ["Mo", 0.4684, 0.3735, 0.0677], ["Te", 0.1364, 0.0236, 0.996], ["Te", 0.1315, 0.0192, 0.1387], ["Mo", 0.6515, 0.6899, 0.0684], ["Te", 0.3014, 0.3576, 0.9962], ["Te", 0.3026, 0.3549, 0.1411], ["Mo", 0.7861, 0.0078, 0.0691], ["Te", 0.4679, 0.6891, 0.0062], ["Te", 0.4699, 0.6908, 0.1314], ["Mo", 0.6551, 0.1915, 0.0675], ["Te", 0.3028, 0.8561, 0.9957], ["Te", 0.3019, 0.8566, 0.14], ["Mo", 0.7842, 0.5052, 0.068], ["Te", 0.4701, 0.1901, 0.0056], ["Te", 0.4717, 0.1908, 0.128], ["Mo", 0.9671, 0.8714, 0.0666], ["Te", 0.6344, 0.5234, 0.9963], ["Te", 0.6346, 0.5228, 0.1402], ["Mo", 0.9698, 0.3775, 0.0697], ["Te", 0.637, 0.0235, 0.9963], ["Te", 0.6353, 0.0244, 0.14], ["Mg", 0.8611, 0.861, 0.5151], ["O", 0.8829, 0.6169, 0.6598], ["Mg", 0.4059, 0.1555, 0.5221], ["N", 0.3704, 0.349, 0.678], ["O", 0.2047, 0.569, 0.4784], ["N", 0.9694, 0.1581, 0.3594], ["Nb", 0.8971, 0.254, 0.6815], ["O", 0.0124, 0.7492, 0.4711], ["Nb", 0.9223, 0.161, 0.5598], ["O", 0.3007, 0.1241, 0.2214], ["O", 0.7253, 0.8163, 0.8627], ["O", 0.3595, 0.774, 0.5775], ["O", 0.7307, 0.5631, 0.7457], ["O", 0.0605, 0.1458, 0.593], ["Mg", 0.409, 0.1349, 0.7854], ["Mg", 0.4198, 0.9453, 0.5407], ["O", 0.3211, 0.6957, 0.2887], ["Mg", 0.937, 0.971, 0.6246], ["O", 0.2285, 0.7316, 0.3832], ["O", 0.4902, 0.4891, 0.859], ["O", 0.8265, 0.973, 0.565], ["O", 0.2055, 0.0442, 0.4187], ["O", 0.5722, 0.7898, 0.6257], ["Mg", 0.948, 0.4738, 0.5873], ["Mg", 0.3626, 0.5103, 0.6972], ["Mg", 0.1637, 0.4117, 0.5109], ["Mg", 0.2001, 0.0517, 0.2848], ["O", 0.9169, 0.7939, 0.3696], ["Mg", 0.8601, 0.3166, 0.488], ["O", 0.8036, 0.4083, 0.5366], ["O", 0.5457, 0.1193, 0.5278], ["O", 0.6997, 0.936, 0.7481], ["Mg", 0.162, 0.1531, 0.467], ["Mg", 0.3533, 0.366, 0.3268], ["O", 0.6918, 0.7679, 0.3253], ["Mg", 0.6166, 0.7885, 0.6999], ["Mg", 0.4506, 0.2578, 0.2557], ["O", 0.0513, 0.0785, 0.7011], ["Mg", 0.8667, 0.8902, 0.3261], ["Mg", 0.104, 0.5816, 0.4251], ["O", 0.3073, 0.5038, 0.7653], ["Mg", 0.0832, 0.8401, 0.7972], ["Mg", 0.128, 0.0994, 0.7725], ["Mg", 0.8385, 0.3808, 0.3897], ["O", 0.4916, 0.2385, 0.4544], ["Mg", 0.2241, 0.9636, 0.6985], ["Mg", 0.6829, 0.9798, 0.6063], ["O", 0.452, 0.2081, 0.8551], ["O", 0.8556, 0.13, 0.2494], ["Mg", 0.9867, 0.211, 0.8308], ["Nb", 0.4623, 0.6321, 0.5867], ["O", 0.2722, 0.9705, 0.5408], ["O", 0.4562, 0.8761, 0.4792], ["O", 0.0438, 0.4027, 0.8198], ["O", 0.1957, 0.2338, 0.2967], ["Mg", 0.8243, 0.5199, 0.7966], ["Nb", 0.0228, 0.1706, 0.2927], ["O", 0.0258, 0.3602, 0.568], ["O", 0.2575, 0.8267, 0.6725], ["Mg", 0.6173, 0.874, 0.3426], ["O", 0.5423, 0.5432, 0.585], ["O", 0.6013, 0.3636, 0.6791], ["O", 0.754, 0.559, 0.8609], ["O", 0.3673, 0.1575, 0.322], ["O", 0.5818, 0.2139, 0.2649], ["N", 0.9987, 0.9966, 0.2752], ["Mg", 0.7176, 0.1709, 0.2672], ["Mg", 0.5522, 0.0665, 0.7069], ["O", 0.7582, 0.2236, 0.4299], ["Mg", 0.5765, 0.39, 0.8505], ["Mg", 0.3979, 0.3764, 0.5468], ["O", 0.6245, 0.0268, 0.313], ["Nb", 0.5604, 0.4601, 0.7238], ["O", 0.7657, 0.1533, 0.5659], ["O", 0.7285, 0.9751, 0.4031], ["O", 0.8216, 0.8542, 0.6842], ["N", 0.7333, 0.5528, 0.4546], ["Mg", 0.3445, 0.4019, 0.8151], ["Mg", 0.6473, 0.6385, 0.8673], ["O", 0.4807, 0.7728, 0.3897], ["O", 0.4818, 0.4586, 0.4817], ["Nb", 0.7186, 0.1948, 0.7925], ["Mg", 0.113, 0.3457, 0.3871], ["O", 0.9203, 0.1979, 0.7529], ["O", 0.296, 0.4687, 0.5674], ["Mg", 0.9062, 0.706, 0.5973], ["O", 0.0947, 0.343, 0.6798], ["O", 0.0798, 0.5631, 0.6448], ["O", 0.4815, 0.2688, 0.5868], ["Mg", 0.1727, 0.0545, 0.5716], ["O", 0.0369, 0.6261, 0.2967], ["O", 0.5485, 0.0809, 0.7851], ["O", 0.7783, 0.118, 0.8376], ["Mg", 0.4695, 0.0525, 0.31], ["Mg", 0.598, 0.8405, 0.4501], ["O", 0.9139, 0.4888, 0.7337], ["O", 0.937, 0.1948, 0.4905], ["Mg", 0.3498, 0.707, 0.5053], ["O", 0.5265, 0.9755, 0.642], ["Mg", 0.8596, 0.7251, 0.7089], ["Mg", 0.9277, 0.6504, 0.8875], ["N", 0.2628, 0.912, 0.2917], ["Mg", 0.8957, 0.0664, 0.4327], ["O", 0.1594, 0.6287, 0.7511], ["Mg", 0.9923, 0.4428, 0.304], ["O", 0.9979, 0.6409, 0.5584], ["Nb", 0.2116, 0.7493, 0.3093], ["Nb", 0.0499, 0.6325, 0.7026], ["Mg", 0.6902, 0.375, 0.3033], ["Nb", 0.8808, 0.0077, 0.732], ["O", 0.3937, 0.3168, 0.3936], ["Mg", 0.1119, 0.8158, 0.5361], ["Nb", 0.0972, 0.5719, 0.8373], ["O", 0.9284, 0.4897, 0.4527], ["Mg", 0.3312, 0.6725, 0.7725], ["Mg", 0.1677, 0.4708, 0.6198], ["O", 0.2906, 0.4636, 0.3652], ["Mg", 0.6741, 0.2514, 0.5704], ["Nb", 0.3885, 0.8034, 0.6512], ["Mg", 0.5816, 0.1356, 0.4526], ["O", 0.0002, 0.6557, 0.8148], ["Mg", 0.7329, 0.7061, 0.4004], ["O", 0.7156, 0.7786, 0.4651], ["O", 0.0193, 0.8432, 0.8731], ["O", 0.2444, 0.0968, 0.6423], ["O", 0.4878, 0.4215, 0.2779], ["Mg", 0.6324, 0.6187, 0.5065], ["O", 0.989, 0.9941, 0.4673], ["O", 0.179, 0.3183, 0.453], ["Nb", 0.4146, 0.2317, 0.6533], ["O", 0.0653, 0.3532, 0.268], ["Mg", 0.3943, 0.8668, 0.4099], ["O", 0.7236, 0.3381, 0.8161], ["N", 0.9356, 0.9709, 0.7906], ["Mg", 0.7826, 0.4382, 0.6812], ["O", 0.5756, 0.5454, 0.3801], ["O", 0.8312, 0.3393, 0.638], ["Nb", 0.5811, 0.4216, 0.4224], ["O", 0.0311, 0.444, 0.3756], ["O", 0.4455, 0.7829, 0.718], ["O", 0.0282, 0.5667, 0.8999], ["O", 0.423, 0.1176, 0.7052], ["O", 0.7989, 0.6768, 0.5406], ["O", 0.0456, 0.7909, 0.7226], ["Mg", 0.1286, 0.3736, 0.7584], ["Mg", 0.7543, 0.1289, 0.3672], ["Mg", 0.7102, 0.9361, 0.8225], ["Mg", 0.0367, 0.8874, 0.4252], ["Mg", 0.1603, 0.2189, 0.6575], ["N", 0.982, 0.1012, 0.8912], ["Mg", 0.3523, 0.4331, 0.4302], ["Mg", 0.9171, 0.6763, 0.3177], ["N", 0.8498, 0.1036, 0.6533], ["O", 0.2225, 0.0094, 0.7748], ["O", 0.7619, 0.5542, 0.2946], ["O", 0.3366, 0.6093, 0.6461], ["O", 0.0132, 0.8877, 0.5817], ["O", 0.4768, 0.351, 0.7772], ["Mg", 0.6215, 0.5815, 0.3043], ["Nb", 0.8734, 0.5847, 0.4953], ["O", 0.2674, 0.6722, 0.8423], ["N", 0.4557, 0.0474, 0.3923], ["O", 0.6644, 0.3664, 0.3784], ["O", 0.5462, 0.6032, 0.7093], ["Nb", 0.3714, 0.1399, 0.3939], ["Mg", 0.349, 0.6355, 0.3538], ["O", 0.8155, 0.3127, 0.316], ["O", 0.7288, 0.2104, 0.7184], ["O", 0.4977, 0.6885, 0.5201], ["Mg", 0.9076, 0.9194, 0.8666], ["O", 0.1653, 0.2587, 0.801], ["O", 0.2726, 0.2003, 0.5267], ["H", 0.153, 0.4024, 0.259], ["H", 0.9797, 0.9688, 0.238], ["H", 0.8176, 0.046, 0.2357], ["H", 0.3192, 0.057, 0.2156], ["H", 0.0684, 0.1404, 0.908], ["H", 0.4391, 0.1591, 0.8853], ["H", 0.0845, 0.8946, 0.8973], ["H", 0.9271, 0.1088, 0.9183]]}, "definitions": "The barrier for holes is the channel's valence edge less the insulator's, and that for electrons is the insulator's conduction edge less the channel's. By our own rule, the glass's valence edge passes over one filled level for every 20 anions, which in oxides usually puts it 0.2 to 0.7 eV under the highest, and with nitrogen can put it further. Its conduction edge passes over up to as many empty levels that are spread over fewer than ten atoms.", "run_times": ["r²SCAN and HSE06 on the channel in our DFT code, 2 runs (3 to 12 atoms): 17 to 235 s each on 16 vCPUs (AMD EPYC, Intel Xeon).", "melt, quench and vibrations of the glass with PET-MAD, 6 runs (123 atoms): 2,647 to 3,826 s each on 4 vCPUs (AMD EPYC).", "r²SCAN relaxation of the glass in our DFT code, 6 runs (123 atoms): 185 to 620 s each on 16 vCPUs (AMD EPYC).", "levels of the glass in our DFT code, once with HSE06 and twice with dielectric-dependent PBE0, 6 runs (123 atoms): 442 to 707 s each on 16 vCPUs (AMD EPYC, Intel Xeon).", "melt and quench of the film with PET-MAD, 16 runs (180 atoms): 2,513 to 4,135 s each on 4 vCPUs (AMD EPYC).", "relaxation of the sheet on the film with PET-MAD and D3, 16 runs (216 atoms): 531 to 1,102 s each on 4 vCPUs (AMD EPYC).", "r²SCAN+rVV10 relaxation of the stack in our DFT code, 16 runs (216 atoms): 117 to 343 s each on 16 vCPUs (AMD EPYC, Intel Xeon)."]}